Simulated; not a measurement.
{"formula": "CrRhTe4", "space_group": "P2/m", "property": "plasma frequency and Fermi velocity", "method": {"name": "r²SCAN+rVV10", "program": "The DFT code and BoltzTraP2 26.3.1", "known_error": "In our tests on 28 metals, its plasma frequencies missed the measured ones by 13% in the median and were mostly too high, most of all in the magnets Fe and FeSn, at 1.7 and 2.6 times the measured."}, "notes": ["BoltzTraP2 interpolated the bands from 3825 irreducible k-points. The sums over the Fermi surface are at 300 K, without spin–orbit coupling. The plasma frequency is Drude's, unscreened. All electrons are taken to have one mean free path λ, which isn't calculated. Correlations that make electrons heavier are left out.", "These are the figures of the magnetic order that is given, and can change much with that order.", "The remaining notes are on the crystal's structure and ground state.", "r²SCAN+rVV10 can give a metal moments that are too large, or that the real one lacks, and can choose the wrong order."], "structure": {"cell": {"a": 5.744, "b": 3.911, "c": 6.68, "beta": 90.39}, "sites": [["Cr", "1a", 0, 0, 0], ["Rh", "1f", 0, 0.5, 0.5], ["Te", "2m", 0.2512, 0, 0.6597], ["Te", "2n", 0.259, 0.5, 0.1706]], "relaxed_in": "r²SCAN+rVV10", "starting_structure": "a calculated one from the Alexandria database"}, "values": {"plasma_frequency_eV": 3.26, "rms_fermi_velocity_1e5_m_per_s": 4.59, "resistivity_times_mean_free_path_1e-16_ohm_m2": 22.5, "lowest_plasma_frequency_eV": 2.17, "highest_plasma_frequency_eV": 4.15, "resistivity_times_mean_free_path_along_best_axis_1e-16_ohm_m2": 14.3, "resistivity_times_mean_free_path_along_worst_axis_1e-16_ohm_m2": 47.3}, "ground_state": {"method": "r²SCAN+rVV10", "program": "dft", "energy_above_hull_meV_per_atom": 58, "magnetic_order": "antiferromagnetic"}, "notes_on_the_results": {"notes": ["The plasma frequency is 4.15 eV along b, 3.17 at 4° from c and 2.17 at 4° from the normal to the bc plane, with a root mean square of 3.26. On their own k-mesh, these sums have 0.48 states per eV and atom at the Fermi level.", "The resistivity times λ is 14.3 × 10⁻¹⁶ Ω m² along b, 23.8 at 4° from c and 47.3 at 4° from the normal to the bc plane, with a harmonic mean of 22.5."]}, "run_times": {"this_property": ["r²SCAN+rVV10 single point with band energies, 17 runs (12 atoms, 324 k-points, spin-polarised): from 35 s (bands at 72 k-points) to 96 s (bands at 546 k-points) on 16 vCPUs (AMD EPYC), summing to 20 min.", "BoltzTraP2, band interpolation and Boltzmann transport, 4 runs (12 atoms, 14 bands): from 3 s (72 irreducible k-points) to 11 s (1,368 irreducible k-points) on 4 vCPUs (AMD EPYC), summing to 23 s.", "BoltzTraP2, band interpolation and Boltzmann transport (12 atoms, 14 bands, 3,825 irreducible k-points): 34 s on 32 vCPUs (AMD EPYC).", "Together these used 5.6 vCPU-hours."]}}